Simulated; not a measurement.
{"formula": "NiGa2O4", "space_group": "Imma", "property": "effective masses", "method": {"name": "r²SCAN+U without spin–orbit coupling or phonons, as the bare bands' conductivity masses, averaged over each edge's carriers at 300 K", "program": "The DFT code and BoltzTraP2 26.3.1", "known_error": "We have no test on magnets, whose masses depend strongly on the functional and the U."}, "notes": ["A carrier's mass is the harmonic mean over directions.", "The distance to the next band is the least at one k-point, among the states within 0.1 eV of the edge.", "The moments are held in their order, which a real crystal may have lost at 300 K. Another order, even of nearly the same energy, can halve or double a heavy mass.", "These masses can depend strongly on the U, and with the same U two codes differed by a quarter in one of our tests. Real carriers in such a crystal may hop as small polarons, which are left out.", "The remaining notes are on the crystal's structure and ground state.", "In our tests on oxides of divalent Mn or Ni, the gap in r²SCAN with a U was mostly too narrow, by up to 1.8 eV.", "r²SCAN+U can choose the wrong magnetic order, or give one to a crystal that really has none.", "With a U, an order of the d orbitals can distort a crystal far more than it really does."], "caution": "The crystal's structure or ground state is in some doubt; see the notes after the results.", "values": {"electron_mass_mₑ": 0.35, "electron_masses_by_direction_mₑ": {"along b": 0.32, "along a": 0.36, "along c": 0.39}, "electron_density_of_states_mass_mₑ": 0.34, "effective_density_of_conduction_states_at_300_K_per_cm3": 5e+18, "distance_to_the_next_conduction_band_of_its_spin_eV": 0.31, "hole_mass_mₑ": 1.8, "hole_masses_by_direction_mₑ": {"along b": 0.7, "along a": 5.3, "along c": 19}, "hole_density_of_states_mass_mₑ": 3.1, "effective_density_of_valence_states_at_300_K_per_cm3": 1.3e+20, "distance_to_the_next_valence_band_of_its_spin_eV": 0.17}, "structure": {"cell": {"a": 5.865, "b": 6.04, "c": 8.178}, "sites": [["Ni", "4e", 0, 0.25, 0.6334], ["Ga", "4a", 0, 0, 0], ["Ga", "4c", 0.25, 0.25, 0.25], ["O", "8h", 0, 0.0306, 0.2413], ["O", "8i", 0.2259, 0.25, 0.0069]], "relaxed_in": "r²SCAN+U (U = 2.4 eV on Ni)", "starting_structure": "a calculated one from the Materials Project"}, "ground_state": {"method": "r²SCAN+U", "program": "dft", "energy_above_hull_meV_per_atom": 97, "magnetic_order": "antiferromagnetic"}, "notes_on_the_results": {"notes": ["The magnetic cell is twice as large as the crystal's primitive cell. That folds the bands, so the next band can be the same one, brought from another wavevector.", "The remaining notes are on the crystal's structure and ground state.", "The crystal's relaxation began in space group I4_1/amd with 14 atoms in the primitive cell, and didn't keep that symmetry.", "The crystal lies 97 meV per atom above another structure of this formula, one from OQMD in space group P4_122."]}, "run_times": {"this_property": ["r²SCAN+U single point with band energies, 6 runs (28 atoms, 150 k-points, spin-polarised): from 30 s (bands at 45 k-points) to 90 s (bands at 320 k-points) on 16 vCPUs (AMD EPYC), summing to 5.8 min.", "BoltzTraP2, band interpolation and Boltzmann transport (28 atoms, 12 bands, 443 irreducible k-points): 17 s on 4 vCPUs (AMD EPYC).", "Together these used 93 vCPU-minutes."]}}